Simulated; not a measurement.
{"step": "Hf(NH2)I2* → Hf(NH)I2* + H*", "face": "HfN(100)", "about": "Part of a network of reactions for the thermal atomic layer deposition of HfN on itself. The slab was cut from the crystal at rev-vdW-DF2's lattice (a = 4.529 Å), and is 6.9 Å thick, with its lowest 50% of atoms held and Hf and N outermost. In rev-vdW-DF2 it had the lowest surface energy of 6 endings with the film's own formula, of 6 low-index faces that aren't polar, each in its smallest cell. In rev-vdW-DF2's tests of this slab with Cl, CO and an adatom, a finer k-mesh than the energies' moved an energy of adsorption by up to 0.02 eV (1.1%), a wider cell (where the site was the same) by 0.01 eV (0.6%), and more held layers by 0.07 eV (3.0%), where the percentages are of those energies' mean size. Its low work function can bring the program's warning of density in the vacuum, but 7.5 Å more vacuum moved the energies of NH₃, NH₂ and Br by at most 0.001 eV (0.1% of their binding). Vibrations are taken on a rigid slab, so by the reduced mass the stretch of a bond to one of its N, other than H's, can be a quarter or more too low.", "method": "Plane-wave PAW DFT in our DFT code. rev-vdW-DF2 made the structures and vibrations, from starts that learned potentials proposed, and r²SCAN+rVV10, optB88-vdW and RPBE are single points on those structures. optB88-vdW is close kin to rev-vdW-DF2, so their agreement shows little, and RPBE has no dispersion, so it binds large fragments too weakly. A star marks what is adsorbed. Each fragment is alone in its cell on a clean face, where a film that grows is crowded and rough. Energies are electronic, with no zero-point energy unless they say so. The slab is Hf40N40, with its lowest 40 atoms held, in a cell of 1.03 nm² by 22.5 Å, with a dipole correction. Its k-mesh is 2×2 shifted for structures and 3×3 for energies, which are extrapolated from a Gaussian smearing of 0.2 eV. Each energy had a search for lower electronic states. rev-vdW-DF2's also tested for a magnet, and the other methods have spin only where it found one. Wavenumbers are with the slab held still, so by the reduced mass the stretch of a bond to one of its atoms is too low, by up to about half where that atom is much the lighter. Reactants and products are each at their lowest found, and apart, from runs that aren't among those timed here. Atoms count as bonded within 1.22 times the sum of their covalent radii plus 0.1 Å, and hollows of different stacking aren't told apart.", "search": "The learned potential PET-MAD began 18 scans and 40 guesses with the bonds half made, and refined the lowest, which it also tried at 24 other places. Another learned potential climbed from 32 copies of the lowest tops. DFT tried 1 of the lowest paths, and a lower one may exist. Moves between sites and conformers are taken to be faster than the step. One calculator jumped between all these structures, which is the likely cause of any warning on its trajectory's energy.", "known_errors": ["Against 15 barriers of small molecules on Ru, Rh, Ir and NiAl, derived from measurements (three are those of functionals that match molecular beams, one of them RPBE), the mean absolute error was 0.41 eV (46% of the mean size) in rev-vdW-DF2, 0.50 (55%) in r²SCAN+rVV10, 0.35 (39%) in optB88-vdW and 0.16 (18%) in RPBE. On average rev-vdW-DF2 put the 7 from the gas 0.56 eV (77%) too low, the 5 splittings on the surface 0.29 eV (31%) too low and the 3 recombinations 0.28 eV (22%) too high. In rev-vdW-DF2, 29 differences between them of over 0.2 eV (0.87 on average) were 58% off, and 86% had the right sign. So rev-vdW-DF2 missed our pass mark (0.2 eV and 25%, with differences under 50% off and 85% right in sign). RPBE met it. Trends between faces are barely tested. No measured case had a halogen, a precursor or a large ligand, or was on Mo or a silicide.", "In all 26 whole reactions that were checked against tabulated enthalpies (of metal halides, carbonyls and RuO₄), all four methods put the way from the gaseous precursor to the film too far uphill, by a mean 1.6 to 1.9 eV a molecule (47% to 57% of the mean size). Their spread doesn't show this error, and how it's shared among the steps is unknown.", "A random 162 steps were searched again on PET-MAD alone, about three times as hard and from another seed. In rev-vdW-DF2 its top was over 0.1 eV lower (about 14% of a typical barrier) in 24, and that much higher in 11. Only 10 of the lower ones were converged saddles that lead to the products, and those were at most 0.5 eV lower.", "As a test of the program alone, VASP made r²SCAN+rVV10 single points on the same structures for 1099 steps of smaller fragments without spin. Its barriers differed from our DFT code's by a mean 0.004 eV (0.6% of their mean size), and by at most 0.03."], "outcome": "The top is a saddle that was converged on DFT's forces, with a negative curvature along its mode. DFT relaxations from its two sides gave the structures before and after it. Those could stop at 0.05 eV/Å, so either may be a shelf and no true minimum.", "top_above_the_reactants_eV": {"rev-vdW-DF2": 0.63, "r²SCAN+rVV10": 0.66, "optB88-vdW": 0.66, "RPBE": 0.67, "range": "0.04 eV, 6% of their mean size (0.03 eV without RPBE)"}, "reaction_energy_eV": {"rev-vdW-DF2": -0.32, "r²SCAN+rVV10": -0.59, "optB88-vdW": -0.45, "RPBE": -0.47, "range": "0.27 eV, 59% of their mean size (0.27 eV without RPBE)", "signs": "agree"}, "rates": {"about": "By transition-state theory, at kT/h over the highest in free energy of the top and the two sides, with no tunnelling, diffusion or count of equivalent paths. Where two fragments meet, a constant is per site, and is to be multiplied by both coverages. The adsorbate's atoms vibrate harmonically on a rigid slab, with imaginary modes and those under 50 cm⁻¹ raised to that, which understates the entropy of what is loosely bound.", "°C": [200, 300, 400], "forward": {"rev-vdW-DF2_zero_point_change_to_the_top_eV": -0.17, "rev-vdW-DF2_prefactor_over_the_top_at_300_°C_per_s": "5.2e+12", "log10_rate_constant_per_s": {"rev-vdW-DF2": [7.7, 8.6, 9.3], "r²SCAN+rVV10": [7.4, 8.4, 9.1], "optB88-vdW": [7.4, 8.4, 9.1], "RPBE": [7.3, 8.3, 9.0], "range": [0.4, 0.3, 0.3], "range_without_RPBE": [0.3, 0.2, 0.2]}}, "backward": {"rev-vdW-DF2_zero_point_change_to_the_top_eV": 0.01, "rev-vdW-DF2_prefactor_over_the_top_at_300_°C_per_s": "4.9e+12", "log10_rate_constant_per_s": {"rev-vdW-DF2": [2.4, 4.2, 5.4], "r²SCAN+rVV10": [-0.7, 1.6, 3.3], "optB88-vdW": [0.7, 2.8, 4.3], "RPBE": [0.4, 2.6, 4.1], "range": [3.1, 2.6, 2.1], "range_without_RPBE": [3.1, 2.6, 2.1]}}}, "in_rev-vdW-DF2": {"apart": {"Hf(NH2)I2*": "Hf to 4 Hf and 1 N; I to 1 Hf (×2); N to 1 Hf", "Hf(NH)I2*": "Hf to 4 Hf and 1 N; I to 1 Hf (×2); N to 1 Hf", "H*": "H to 1 Hf"}, "along_the_path": {"before": {"eV_against_the_top_on_the_structures_mesh": -0.63, "parting_N4–H5_Å": 1.03, "bonded": "Hf to 4 Hf and 1 N; I to 1 Hf (×2); N to 1 Hf"}, "top": {"eV_against_the_top_on_the_structures_mesh": 0.0, "parting_N4–H5_Å": 1.33, "bonded": "Hf to 4 Hf and 1 N; I to 1 Hf (×2); N to 1 Hf"}, "after": {"eV_against_the_top_on_the_structures_mesh": -2.02, "parting_N4–H5_Å": 2.88, "bonded": "Hf to 4 Hf and 1 N; I to 1 Hf (×2); N to 1 Hf; H to 1 Hf"}}, "at_the_top": {"bonds_to_the_slab_Å": {"Hf1–N(s)": [2.09], "Hf1–Hf(s)": [3.12, 3.14, 3.2, 3.21], "I2–Hf(s)": [3.03], "I3–Hf(s)": [3.0], "N4–Hf(s)": [2.24]}, "own_bonds_Å": {"Hf1–I2": 2.91, "Hf1–I3": 3.0, "Hf1–N4": 2.01, "Hf1–H5": 2.01, "N4–H5": 1.33, "N4–H6": 1.02}, "bader_charge_e": -0.76, "bader_charges_e": {"Hf1": 1.54, "I2": -0.64, "I3": -0.64, "N4": -1.32, "H5": -0.06, "H6": 0.37}, "work_function_eV": {"clean": 2.87, "with_it": 3.6}, "d_band_centre_of_the_bonded_atoms_when_clean_eV": 1.44, "largest_move_of_a_slab_atom_Å": 0.17, "wavenumbers_cm-1": "1302i 29 42 58 67 79 84 111 131 170 202 360 507 619 681 909 1512 3426", "structure_Å": "Hf1 0.00 0.00 2.12; I2 1.02 2.60 2.94; I3 2.66 -1.11 2.93; N4 -1.21 -1.61 2.20; H5 -1.94 -0.51 2.08; H6 -1.67 -2.19 2.90; Hf(s) 2.14 -1.01 -0.03; Hf(s) -0.99 -2.07 0.01; Hf(s) 1.08 2.12 -0.04; Hf(s) -2.04 1.09 -0.01; N(s) 0.05 0.01 0.03"}}, "run_times": ["a search for a fragment's poses with the learned potential PET-MAD (86 atoms): 356 s on 16 vCPUs (Intel Xeon).", "a search for a step's saddles with the learned potential PET-MAD (86 atoms): 1,302 s on 16 vCPUs (Intel Xeon).", "rev-vdW-DF2 search for a saddle and its ends in our DFT code, with the learned potential PET-MAD choosing the steps (86 atoms): 1,654 s on 16 vCPUs (Intel Xeon).", "rev-vdW-DF2 relaxation of a slab in our DFT code (80 atoms): 41 s on 16 vCPUs (AMD EPYC).", "rev-vdW-DF2 single point on a slab in our DFT code, with a search for lower electronic states, 3 runs (80 to 86 atoms): 29 to 457 s each on 16 vCPUs (AMD EPYC).", "r²SCAN+rVV10 single point on a slab in our DFT code, with a search for lower electronic states, 2 runs (80 to 86 atoms): 244 to 399 s each on 16 vCPUs (AMD EPYC, Intel Xeon).", "optB88-vdW single point on a slab in our DFT code, with a search for lower electronic states, 2 runs (80 to 86 atoms): 99 to 164 s each on 16 vCPUs (AMD EPYC, Intel Xeon).", "RPBE single point on a slab in our DFT code, with a search for lower electronic states, 2 runs (80 to 86 atoms): 51 to 73 s each on 16 vCPUs (AMD EPYC, Intel Xeon).", "searches for saddles and their ends with a learned potential, and not DFT (86 atoms): 9 s on one shared H100.", "rev-vdW-DF2 force constants of an adsorbate by finite differences in our DFT code (86 atoms): 1,607 s on 16 vCPUs (Intel Xeon)."]}